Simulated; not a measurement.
{"formula": "(O2)RhF6", "space_group": "P-1", "property": "orbital make-up of the electronic states", "method": {"name": "r²SCAN+rVV10, with Löwdin's projections of the states", "program": "our DFT code", "known_error": "In our tests on 61 crystals, our DFT code and VASP agreed within 0.05 eV on a centre and 1 point on a share nine times in ten, but another choice of orbitals often changes a share by 10 to 60% of itself, and typically moves a centre by 0.1 eV, or by 0.3 for an early metal's d and 0.7 for a metal's p."}, "notes": ["Our DFT code projects the states on free atoms' orbitals, made orthogonal by Löwdin's method, and our own script averages over energy, so counts and shares are approximate.", "A shell's centre is the mean energy of the middle 80% of its filled states, over all its element's atoms, and its marks are the means around their 10% and 90% points. Its count includes its share of the bonds, so a formally empty shell has one too.", "What a shell has below the lowest energy that is counted, as in the 2s bands of N, O and F, is left out, so its count can be short.", "Energies are from the Fermi level, and states are counted down to −12 eV. A shell may have gaps between its marks, so its centre is a mean and needn't be a level. Weight in a distant band can pull a mark far out, and the centre too.", "Densities of states are of both spins, and are converged to about 5%, except beside narrow peaks and in dips. Those at the Fermi level are averaged over about 0.1 eV, so beside a steep edge they take in its tail.", "The rest of the states lies in shells that aren't named, such as most elements' outer s, or in no orbital, as between the atoms. Most metals' empty p shells aren't projected on, so their neighbours' counts and shares take in part of that weight.", "The remaining notes are on the crystal's structure and ground state.", "r²SCAN+rVV10 can give a metal moments that are too large, or that the real one lacks, and can choose the wrong order."], "caution": "The crystal's structure or ground state is in some doubt; see the notes after the results.", "structure": {"cell": {"a": 4.801, "b": 4.832, "c": 5.178, "alpha": 91.05, "beta": 90.39, "gamma": 99.62}, "sites": [["Rh", "1a", 0, 0, 0], ["O", "2i", 0.576, 0.6064, 0.5174], ["F", "2i", 0.1126, 0.7147, 0.8101], ["F", "2i", 0.1284, 0.8571, 0.2973], ["F", "2i", 0.3486, 0.2211, 0.9569]], "relaxed_in": "r²SCAN+rVV10", "starting_structure": "a calculated one from the Materials Project"}, "values": {"filled_shells": {"Rh 4d": {"electrons_per_atom": 6.2, "centre_eV": -5.6, "lower_mark_eV": -7.2, "upper_mark_eV": -1.2}, "O 2p": {"electrons_per_atom": 3.5, "centre_eV": -5.68, "lower_mark_eV": -8.0, "upper_mark_eV": -0.3}, "F 2p": {"electrons_per_atom": 5.4, "centre_eV": -3.4, "lower_mark_eV": -6.2, "upper_mark_eV": -1.9}}, "states_at_the_fermi_level_per_eV_per_atom": 0.27, "mean_states_per_eV_per_atom_in_ranges_from_the_fermi_level": {"−1.5 to 0 eV": 0.35, "−0.3 to 0 eV": 0.36, "0 to 0.3 eV": 0.74, "0 to 1.5 eV": 0.22}, "shares_at_the_fermi_level_percent": {"Rh 4d": 35, "F 2p": 33, "O 2p": 30, "the rest": 1}, "states_at_the_fermi_level_per_eV_per_atom_of_its_element": {"Rh 4d": 0.87, "O 2p": 0.37, "F 2p": 0.14}}, "ground_state": {"method": "r²SCAN+rVV10", "program": "our DFT code", "energy_above_hull_meV_per_atom": 0, "magnetic_order": "ferrimagnetic"}, "notes_on_the_results": {"notes": ["Within 1.5 eV of the Fermi level the density of states, per eV and atom and averaged over about 0.1 eV, is highest (0.90) at +0.25 eV. It stays above half of that from +0.03 to +0.42 eV. Within 1.5 eV of the Fermi level it is lowest (0.000) at +1.45 eV.", "The remaining notes are on the crystal's structure and ground state.", "The crystal's relaxation moved far from the starting structure.", "The crystal's O₂ or O₃ groups have unpaired electrons, which r²SCAN+rVV10 spreads into a band. The superoxides of K, Rb and Cs are really insulators (Kováčik et al., 2012, arXiv:1206.1423), and this crystal may well be one too.", "The ground state leaves out spin–orbit coupling, which is strong on Rh, and can change or remove the moments, and with them the order and any gap."]}, "run_times": {"this_property": ["Our DFT code, r²SCAN+rVV10 single point with density of states (9 atoms, 448 k-points, 2,548-point k-mesh for the density of states, spin-polarised): 1.9 min on 16 vCPUs (Intel Xeon)."]}}